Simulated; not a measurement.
{"material": "amorphous Sc₀.₆Al₀.₄O₀.₉₁N₀.₃₉ on 4H-SiC", "family": "amorphous insulators on GaN and silicon carbide", "design": {"channel": "4H-SiC", "host": "Sc", "guest": "Al", "share": 0.4, "nitrogen": 0.3}, "what": "one cell of amorphous Sc₀.₆Al₀.₄O₀.₉₁N₀.₃₉", "formula": "Al20Sc30N20O45", "method": "Quenched from the melt with the learned potential PET-MAD, which also gave the vibrations, and relaxed with its cell in r²SCAN (our DFT code). The gap with vibrations is from one snapshot, so its difference from the gap at rest is noisy. A gap is at Γ. It passes over one filled level for every 20 anions, and up to as many empty ones that are spread over fewer than ten atoms. Our DFT code is version 0.2.0, and VASP is version 6.6.1, in our patched build r10. PET-MAD gives forces in two ways, as the gradient of its energy and by a quicker direct prediction, which needn't agree with it. This cell was quenched with the gradient, and the glasses in the method's own check against measurements with the direct forces. The optical permittivity is from r²SCAN in VASP.", "check_against_measurements": {"summary": "Barriers for holes were compared with 18 photoemission values from three groups, mostly of simple oxides on GaN. A change of insulator within one group's values was 0.63 eV off, against 1.03 eV for predicting no change, but among the metal oxides alone it was hardly better than predicting no change. Barriers for electrons failed the same check (1.6 eV off, no better than no change), and oxynitrides, the interface's own dipole and the other properties are unchecked.", "properties": {"barrier for holes": {"bar": "missed, with an error in a change of 0.63 eV, where 0.5 was allowed and predicting no change gives 1.03", "least_change_taken_as_resolved": "0.65 eV"}}, "failed": {"barrier for electrons": "an error in a change of 1.63 eV, against a bar of 0.50 and 1.60 for predicting no change"}}, "known_limit": "Against 12 measured cases on GaN and SiC, ten of this method's conduction edges were within about 0.8 eV, as often high as low. MgO's was about 3 eV too low, and that of an oxide of Al and Ti 1.5 eV too high. So a change in the barrier for electrons between insulators was no better than predicting none.", "caveats": ["By our own rule, a cell is partly crystallised if its cations' strongest Bragg peak is over half a perfect crystal's. Glassy ones have 0.15 to 0.4 of it, and some lie between.", "The hybrid's gaps of these glasses can miss those of real films by about 2 eV either way. Silica's is 9.9 eV against a measured 8.9 (Afanas'ev and Stesmans, 2000), and MgO's barriers on GaN are 2.3 eV for holes and 0.1 for electrons, against a measured 1.2 and 2.8 (Supardan and colleagues, 2019)."], "quench_ps": 13.8, "partly_crystallised": false, "density_g_cm3": 3.343, "optical_permittivity_zz": 4.228, "gap_ev": {"r2scan": 3.533, "hse06": 4.46, "dielectric_dependent_pbe0": 5.088, "dielectric_dependent_pbe0_with_vibrations": 5.03}, "cations": {"Al": {"anions_around": 4.05, "median_bond_angstrom": 1.839}, "Sc": {"anions_around": 5.3, "median_bond_angstrom": 2.115}}, "largest_force_left_ev_angstrom": 0.05, "structure_from_learned_potential": {"lattice_angstrom": [[11.306, 0.0, 0.0], [0.0, 11.306, 0.0], [0.0, 0.0, 11.306]], "sites_fractional": [["Al", 0.8154, 0.8655, 0.7647], ["O", 0.3573, 0.9506, 0.5783], ["O", 0.1034, 0.1843, 0.6444], ["O", 0.9189, 0.2665, 0.1866], ["N", 0.3999, 0.0342, 0.2128], ["O", 0.871, 0.1077, 0.5552], ["Al", 0.4358, 0.9517, 0.0687], ["Al", 0.8125, 0.3441, 0.8306], ["N", 0.3598, 0.6959, 0.536], ["Sc", 0.947, 0.4079, 0.5591], ["N", 0.8335, 0.3849, 0.9882], ["O", 0.0975, 0.7115, 0.1483], ["Sc", 0.7145, 0.8057, 0.0366], ["Sc", 0.0783, 0.6867, 0.9721], ["Sc", 0.652, 0.8037, 0.3228], ["O", 0.4318, 0.2317, 0.3528], ["O", 0.6332, 0.4217, 0.1562], ["Sc", 0.7597, 0.5617, 0.1957], ["Sc", 0.7418, 0.2689, 0.1019], ["O", 0.1319, 0.7296, 0.6471], ["Sc", 0.4999, 0.6711, 0.6424], ["Al", 0.6698, 0.4609, 0.4657], ["N", 0.871, 0.8947, 0.0802], ["O", 0.1629, 0.6247, 0.377], ["Al", 0.3709, 0.712, 0.9463], ["Al", 0.3505, 0.1636, 0.1265], ["O", 0.3953, 0.6354, 0.2679], ["N", 0.3631, 0.204, 0.6552], ["O", 0.5634, 0.8315, 0.6237], ["N", 0.4455, 0.5704, 0.0018], ["O", 0.5109, 0.051, 0.7788], ["N", 0.2032, 0.2274, 0.1662], ["Sc", 0.1953, 0.9997, 0.9247], ["O", 0.4273, 0.3116, 0.1359], ["Sc", 0.3337, 0.5074, 0.8362], ["Sc", 0.1167, 0.7769, 0.4681], ["O", 0.0806, 0.8585, 0.943], ["N", 0.057, 0.368, 0.4108], ["O", 0.7021, 0.4607, 0.8147], ["Al", 0.0841, 0.5056, 0.3114], ["Al", 0.5345, 0.3266, 0.2611], ["O", 0.7377, 0.6366, 0.3576], ["Sc", 0.5651, 0.8685, 0.8097], ["N", 0.7641, 0.2072, 0.7561], ["N", 0.7245, 0.7688, 0.8601], ["N", 0.8022, 0.363, 0.4477], ["Sc", 0.278, 0.8141, 0.6997], ["Al", 0.6512, 0.9444, 0.5665], ["O", 0.0859, 0.4282, 0.9979], ["O", 0.9665, 0.8052, 0.3707], ["Al", 0.4543, 0.0688, 0.6314], ["Al", 0.3855, 0.8397, 0.4623], ["Sc", 0.2174, 0.3154, 0.6412], ["Sc", 0.8011, 0.6849, 0.5213], ["O", 0.2134, 0.9723, 0.7565], ["Al", 0.473, 0.6636, 0.1357], ["N", 0.2549, 0.8567, 0.3657], ["O", 0.8116, 0.6469, 0.0541], ["Sc", 0.8008, 0.5984, 0.8887], ["Sc", 0.2205, 0.2869, 0.3483], ["Al", 0.997, 0.6695, 0.69], ["O", 0.9041, 0.9848, 0.8192], ["Sc", 0.2468, 0.3846, 0.0877], ["O", 0.7542, 0.8718, 0.4709], ["O", 0.3533, 0.3524, 0.9216], ["O", 0.7682, 0.1087, 0.0383], ["O", 0.2211, 0.4518, 0.2466], ["N", 0.3511, 0.077, 0.9834], ["O", 0.2328, 0.6453, 0.9075], ["N", 0.3754, 0.7978, 0.0835], ["N", 0.6623, 0.5789, 0.5822], ["O", 0.6391, 0.206, 0.2457], ["N", 0.9526, 0.3519, 0.742], ["O", 0.8854, 0.7773, 0.6606], ["O", 0.9479, 0.5837, 0.5645], ["Sc", 0.9391, 0.1466, 0.717], ["Sc", 0.6791, 0.1034, 0.8681], ["N", 0.5811, 0.0898, 0.5244], ["Sc", 0.0504, 0.1299, 0.1577], ["Sc", 0.4547, 0.296, 0.5121], ["Sc", 0.5206, 0.4039, 0.006], ["O", 0.5767, 0.2414, 0.9344], ["O", 0.6185, 0.7089, 0.1672], ["Sc", 0.002, 0.8521, 0.2049], ["Sc", 0.256, 0.7432, 0.224], ["O", 0.4672, 0.5021, 0.7227], ["O", 0.609, 0.3482, 0.5907], ["O", 0.7085, 0.966, 0.7142], ["O", 0.5379, 0.4318, 0.3839], ["O", 0.6745, 0.9558, 0.2353], ["O", 0.5159, 0.8821, 0.3902], ["O", 0.0661, 0.9443, 0.5298], ["O", 0.0462, 0.088, 0.9843], ["Al", 0.9135, 0.3531, 0.3258], ["Al", 0.2553, 0.0028, 0.2947], ["O", 0.5738, 0.9268, 0.9879], ["N", 0.939, 0.4915, 0.2281], ["Sc", 0.7244, 0.208, 0.572], ["N", 0.4189, 0.7569, 0.7997], ["Al", 0.956, 0.403, 0.0882], ["O", 0.1865, 0.4418, 0.7602], ["Al", 0.046, 0.4482, 0.8362], ["Al", 0.7975, 0.0152, 0.1633], ["Sc", 0.3313, 0.5612, 0.4163], ["Al", 0.9583, 0.9576, 0.9604], ["N", 0.9796, 0.6017, 0.8364], ["O", 0.213, 0.1134, 0.4019], ["O", 0.1374, 0.9743, 0.1893], ["O", 0.3009, 0.3913, 0.4938], ["Al", 0.6146, 0.4668, 0.6909], ["Sc", 0.5433, 0.0688, 0.3251], ["O", 0.9152, 0.0352, 0.2704], ["Sc", 0.4175, 0.1899, 0.8546], ["Sc", 0.9152, 0.9709, 0.4442], ["Sc", 0.1937, 0.0507, 0.5773]]}, "structure_after_r2scan": {"lattice_angstrom": [[11.404, -0.124, 0.146], [-0.124, 11.266, 0.038], [0.146, 0.038, 11.17]], "sites_fractional": [["Al", 0.8149, 0.8646, 0.7647], ["O", 0.3562, 0.9503, 0.574], ["O", 0.105, 0.1797, 0.6489], ["O", 0.9173, 0.264, 0.1807], ["N", 0.3987, 0.0357, 0.2156], ["O", 0.8689, 0.1114, 0.5517], ["Al", 0.4371, 0.954, 0.071], ["Al", 0.8128, 0.3472, 0.8272], ["N", 0.3609, 0.6943, 0.5386], ["Sc", 0.9461, 0.4114, 0.5554], ["N", 0.8302, 0.3957, 0.9863], ["O", 0.0943, 0.7105, 0.1553], ["Sc", 0.7163, 0.8094, 0.0377], ["Sc", 0.072, 0.6832, 0.978], ["Sc", 0.6482, 0.802, 0.3234], ["O", 0.439, 0.2295, 0.3584], ["O", 0.6322, 0.4231, 0.1531], ["Sc", 0.7656, 0.5561, 0.1856], ["Sc", 0.7299, 0.2677, 0.0892], ["O", 0.1316, 0.734, 0.6476], ["Sc", 0.5028, 0.6707, 0.6397], ["Al", 0.6795, 0.4853, 0.4452], ["N", 0.8735, 0.8983, 0.0816], ["O", 0.1595, 0.6238, 0.3789], ["Al", 0.3652, 0.7095, 0.9534], ["Al", 0.3518, 0.1656, 0.129], ["O", 0.3945, 0.6371, 0.2736], ["N", 0.3627, 0.2005, 0.6581], ["O", 0.556, 0.837, 0.6262], ["N", 0.4408, 0.57, 0.0068], ["O", 0.512, 0.0499, 0.7783], ["N", 0.2042, 0.2272, 0.1665], ["Sc", 0.1999, 0.9967, 0.9292], ["O", 0.4268, 0.3137, 0.1406], ["Sc", 0.3381, 0.5119, 0.8357], ["Sc", 0.1068, 0.7761, 0.4699], ["O", 0.0805, 0.8557, 0.9476], ["N", 0.0521, 0.3668, 0.4045], ["O", 0.705, 0.4624, 0.809], ["Al", 0.0816, 0.5068, 0.3053], ["Al", 0.5362, 0.3272, 0.263], ["O", 0.7355, 0.6213, 0.3547], ["Sc", 0.5627, 0.8651, 0.8122], ["N", 0.7662, 0.2069, 0.7577], ["N", 0.7212, 0.7659, 0.8608], ["N", 0.7991, 0.3696, 0.4468], ["Sc", 0.2818, 0.8101, 0.6989], ["Al", 0.6523, 0.9455, 0.5693], ["O", 0.0851, 0.4195, 0.9945], ["O", 0.956, 0.8, 0.3754], ["Al", 0.4545, 0.0666, 0.6305], ["Al", 0.3812, 0.8378, 0.4588], ["Sc", 0.2205, 0.3105, 0.6496], ["Sc", 0.8122, 0.6911, 0.5134], ["O", 0.2192, 0.9667, 0.7597], ["Al", 0.4729, 0.6654, 0.1389], ["N", 0.2496, 0.855, 0.3675], ["O", 0.8219, 0.6566, 0.054], ["Sc", 0.8025, 0.596, 0.8903], ["Sc", 0.2145, 0.2884, 0.3504], ["Al", 0.9966, 0.6715, 0.6903], ["O", 0.9073, 0.9819, 0.8165], ["Sc", 0.246, 0.3852, 0.0831], ["O", 0.7506, 0.8689, 0.4711], ["O", 0.3587, 0.3527, 0.9199], ["O", 0.7693, 0.107, 0.0358], ["O", 0.2189, 0.456, 0.2417], ["N", 0.3548, 0.0786, 0.9847], ["O", 0.2284, 0.6398, 0.9206], ["N", 0.3768, 0.7986, 0.0874], ["N", 0.6667, 0.5847, 0.5787], ["O", 0.6393, 0.2075, 0.2421], ["N", 0.9552, 0.354, 0.7381], ["O", 0.8867, 0.7775, 0.6595], ["O", 0.9541, 0.5891, 0.5595], ["Sc", 0.9363, 0.1466, 0.7143], ["Sc", 0.6777, 0.0989, 0.8706], ["N", 0.5841, 0.0868, 0.5228], ["Sc", 0.0511, 0.1314, 0.1551], ["Sc", 0.4564, 0.3025, 0.5151], ["Sc", 0.5186, 0.4077, 0.0077], ["O", 0.5844, 0.2429, 0.9436], ["O", 0.6193, 0.7077, 0.1662], ["Sc", 0.0002, 0.8525, 0.2052], ["Sc", 0.2531, 0.7389, 0.2275], ["O", 0.4708, 0.5015, 0.7195], ["O", 0.6034, 0.3374, 0.606], ["O", 0.7104, 0.9641, 0.7161], ["O", 0.5435, 0.4326, 0.3861], ["O", 0.677, 0.9547, 0.2361], ["O", 0.5116, 0.8782, 0.3837], ["O", 0.0617, 0.9452, 0.5287], ["O", 0.052, 0.0879, 0.98], ["Al", 0.9099, 0.3515, 0.3216], ["Al", 0.2527, 0.0028, 0.2958], ["O", 0.5759, 0.9311, 0.9878], ["N", 0.9389, 0.4905, 0.223], ["Sc", 0.7217, 0.2119, 0.5699], ["N", 0.4163, 0.7476, 0.8023], ["Al", 0.9536, 0.3987, 0.0847], ["O", 0.1912, 0.4447, 0.7617], ["Al", 0.0486, 0.4484, 0.8337], ["Al", 0.8007, 0.0185, 0.1643], ["Sc", 0.323, 0.5607, 0.4207], ["Al", 0.9626, 0.9574, 0.9572], ["N", 0.9799, 0.6, 0.8364], ["O", 0.2126, 0.1142, 0.4032], ["O", 0.1364, 0.9757, 0.19], ["O", 0.2972, 0.3883, 0.495], ["Al", 0.6181, 0.4675, 0.6856], ["Sc", 0.5429, 0.0692, 0.3261], ["O", 0.9159, 0.036, 0.2722], ["Sc", 0.4249, 0.1909, 0.8548], ["Sc", 0.9132, 0.9729, 0.4464], ["Sc", 0.1936, 0.0465, 0.5807]]}, "run_times": ["r²SCAN and HSE06 on the channel's crystal in our DFT code (8 atoms): 8 s on 16 vCPUs (Intel Xeon).", "melt and quench of the insulator on the channel with PET-MAD, 10 runs (289 atoms): 1,029 to 3,092 s each on 16 vCPUs (AMD EPYC, Intel Xeon).", "r²SCAN relaxation of the stack in our DFT code, 10 runs (385 atoms): 173 to 408 s each on 16 vCPUs (AMD EPYC, Intel Xeon).", "melt, quench and vibrations of the glass with PET-MAD, on its energy's gradient, 6 runs (115 atoms): 3,860 to 3,958 s each on 4 vCPUs (AMD EPYC).", "r²SCAN relaxation of the glass in our DFT code, 6 runs (115 atoms): 94 to 267 s each on 16 vCPUs (AMD EPYC).", "levels of the glass in our DFT code, once with HSE06 and twice with dielectric-dependent PBE0, 6 runs (115 atoms): 225 to 533 s each on 16 vCPUs (AMD EPYC)."]}